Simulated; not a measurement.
{"formula": "Si", "space_group": "Fd-3m", "property": "a dopant's or impurity's charge states, levels and formation energy", "of": {"defect": "C on Si's site"}, "series": ["Guests on Si's site in Si (Fd-3m)", "C on Si's site in different crystals"], "results": {"r²SCAN": {"method": {"name": "r²SCAN supercell at one k-point, searched from several starting structures in PBEsol, corrected for its size, and set against HSE06's band edges, with the energies of the states that are stable or nearly so from a larger supercell of 128 atoms at four k-points", "program": "VASP 6.6.1 for the supercells and the alignment of the band edges, and our DFT code for the host's permittivities, gap in HSE06 and competing phases, with our own scripts for the search, the relaxations and the size correction", "known_error": "As it's run here, against 16 measured levels of s and p elements on a site (12 in Si or Ge), this method was 0.09 eV off on average, or 7% of the gap (34% at worst), where guessing mid-gap is 31% off. That passed our mark. It gave no value for 2 more. The tests of the method as it's run here weren't blind: the calculation, and our rules for which values count, were refined after results on those cases had been seen, though nothing was fitted to them. Formation energies were checked only for 8 interstitial 3d metals in Si, and were 0.43 eV (16%) from measured ones on average, and mostly too low.", "formation_energies": "They are VASP's, all lowered by 0.01 eV, which is our DFT code's difference from it on single points at a charge of 0, each with its own elements. That is because VASP's PAW files here are lighter."}, "values": {"host_band_gap_in_HSE06_eV": 1.14, "stable_charges": [0], "transition_levels": [], "formation_energy_with_fermi_level_at_valence_band_top_eV": {"0": 2.18, "-1": 3.69}, "formation_energy_with_fermi_level_in_mid_gap_eV": 2.18, "growth_for_these_energies": {"favours_the_defect": "most", "chemical_potentials_from_elements_at_0_K_eV": {"C": -0.59, "Si": 0.0}, "in_equilibrium_with": ["solid SiC from the Materials Project"]}}, "bader_charges": {"method": "Bader's partition of r²SCAN's density in our DFT code, on VASP's structures and spins, in units of e. They are usually much smaller than formal charges.", "doubt": "For this defect, or for many in silicon, our DFT code warned of the partition, or left some electrons in basins without a nucleus. So all these charges may be far off.", "by_the_cell's_charge": {"0": {"guest": -2.4, "atom_that_it_replaces": 0.0, "nearest_neighbours": [{"element": "Si", "count": 4, "mean_charge": 0.62, "in_the_perfect_crystal": 0.0}]}}}, "second_code": {"method": "Our DFT code repeated the stable states in r²SCAN as single points on VASP's structures and spins, with its own PAW files and its own energies of the elements. It then searched each for a lower electronic state, with the spin free and the atoms held. The structures, the band edges, any change in a larger supercell and any hydrogen-like estimate are taken from the first calculation, so those aren't checked.", "formation_energy_from_the_elements_in_mid_gap": {"VASP_eV": 1.61, "dft_eV": 1.59, "difference_as_percent": -0.8}, "search_by_charge": {"0": "It found no state more than 0.05 eV lower."}}}, "HSE06": {"method": {"name": "HSE06 supercell at one k-point, with the atoms relaxed from where r²SCAN left them after a search in PBEsol, and corrected for its size, with r²SCAN's changes of energy in a larger supercell of 128 atoms at four k-points", "program": "Our DFT code, after the semilocal runs in VASP 6.6.1, with our own scripts for the search, the relaxations and the size correction", "known_error": "As it's run here, against 18 measured levels of s and p elements on a site (13 in Si or Ge), this method was 0.08 eV off on average, or 9% of the gap (36% at worst), and mostly too high, where guessing mid-gap is 32% off. That passed our mark. The tests of the method as it's run here weren't blind: the calculation, and our rules for which values count, were refined after results on those cases had been seen, though nothing was fitted to them."}, "values": {"host_band_gap_eV": 1.14, "stable_charges": [0], "transition_levels": []}}, "DD-RSH-CAM": {"method": {"name": "DD-RSH-CAM supercell at one k-point, with the atoms relaxed from where r²SCAN left them after a search in PBEsol, and corrected for its size, with r²SCAN's changes of energy in a larger supercell of 128 atoms at four k-points", "program": "Our DFT code, after the semilocal runs in VASP 6.6.1, with our own scripts for the search, the relaxations and the size correction", "known_error": "As it's run here, against 16 measured levels of s and p elements on a site (13 in Si or Ge), this method was 0.10 eV off on average, or 10% of the gap (42% at worst), and mostly too high, where guessing mid-gap is 31% off. That passed our mark. It gave no value for 2 more. The tests of the method as it's run here weren't blind: the calculation, and our rules for which values count, were refined after results on those cases had been seen, though nothing was fitted to them."}, "values": {"host_band_gap_eV": 1.09, "stable_charges": [0], "transition_levels": []}}}, "agreement": "The functionals r²SCAN, HSE06 and DD-RSH-CAM agree that this defect stays neutral, with no donor or acceptor level. These results aren't independent: the hybrids start from r²SCAN's structures and spins, or from each other's, and try no other charge, and r²SCAN takes HSE06's band edges.", "formation_energy_from_the_elements_in_mid_gap": {"about": "The guest comes from its element at 0 K, and any atom that it replaces returns to its own, so no compound limits their chemical potentials. The Fermi level is in the middle of HSE06's gap, and each method has its own lowest charge there. The elements have r²SCAN's structures and magnetic orders in each method, but for weak moments and moves worth under 0.05 eV, and any change that r²SCAN found in a larger supercell is added in each. Unless it's noted otherwise, the r²SCAN and rev-vdW-DF2 values are VASP's, shifted by our DFT code's difference from it on single points in r²SCAN. The HSE06 value comes from the same code and supercells as its levels, with no dispersion forces. The rev-vdW-DF2 value comes from single points in VASP on r²SCAN's structures and spins, at each charge within 0.5 eV of the lowest in r²SCAN. HSE06's and rev-vdW-DF2's formation energies haven't been checked against measurements.", "r²SCAN": {"program": "VASP, shifted towards our DFT code", "charge": 0, "energy_eV": 1.59}, "HSE06": {"program": "our DFT code", "charge": 0, "energy_eV": 1.71, "by_charge_with_fermi_level_at_valence_band_top_eV": {"0": 1.71}}, "rev-vdW-DF2": {"program": "VASP, shifted towards our DFT code", "charge": 0, "energy_eV": 1.34}, "agreement": {"on_the_sign": "they agree", "spread_eV": 0.37, "spread_as_percent_of_the_mean_size": 24}}, "explaining_quantities": {"about": "These are for the first supercell, and the charges that came out stable, except those whose energy is only an estimate. Each functional relaxes from the last one's structure, and stops once it's predicted to gain under 8 meV more (16 in r²SCAN, after its first step), so distances may be a few hundredths of an Å off its own minimum, or still the last one's. One k-point can split bonds that should be equal, by as much as 6% for a soft centre in a narrow gap, and so a splitting of that size doesn't show a real distortion. A guest's move off its site may be false too. Orbitals are Kohn–Sham ones at the supercell's one k-point, which misses the band edges, and count from that functional's own valence-band top with no correction for the cell's charge, so they aren't transition levels. The nearest atoms needn't all be bonded.", "host_band_edges_on_r²SCAN's_structure_with_the_mean_potentials_aligned": {"r²SCAN": {"valence_band_top_eV": 0.0, "conduction_band_bottom_eV": 0.79}, "HSE06": {"valence_band_top_eV": -0.26, "conduction_band_bottom_eV": 0.88}}, "host_static_permittivity_in_r²SCAN_principal_values": [11.7, 11.7, 11.7], "r²SCAN": {"moments_and_shares": "within VASP's atomic spheres", "nearest_atoms_of_the_replaced_atom_Å": {"Si": [2.35, 2.35, 2.36, 2.36]}, "by_charge": {"0": {"no_atom_moved_in_this_functional": true, "nearest_atoms_Å": {"Si": [2.03, 2.03, 2.05, 2.05]}, "guest_off_its_site_Å": 0.02, "largest_move_of_a_host_atom_Å": 0.32, "the_cell's_moment_μB": 0, "highest_filled_orbital": {"eV": -0.15, "percent_on_the_guest": 2}, "lowest_empty_orbital": {"eV": 1.09, "percent_on_the_guest": 16}}}}, "HSE06": {"moments_and_shares": "Hirshfeld's and Voronoi's, in our DFT code", "nearest_atoms_of_the_replaced_atom_Å": {"Si": [2.35, 2.35, 2.36, 2.36]}, "by_charge": {"0": {"no_atom_moved_in_this_functional": true, "nearest_atoms_Å": {"Si": [2.03, 2.03, 2.05, 2.05]}, "guest_off_its_site_Å": 0.02, "largest_move_of_a_host_atom_Å": 0.32, "the_cell's_moment_μB": 0, "highest_filled_orbital": {"eV": -0.21, "percent_on_the_guest": 1}, "lowest_empty_orbital": {"eV": 1.51, "percent_on_the_guest": 5}}}}, "DD-RSH-CAM": {"moments_and_shares": "Hirshfeld's and Voronoi's, in our DFT code", "nearest_atoms_of_the_replaced_atom_Å": {"Si": [2.35, 2.35, 2.36, 2.36]}, "by_charge": {"0": {"no_atom_moved_in_this_functional": true, "nearest_atoms_Å": {"Si": [2.03, 2.03, 2.05, 2.05]}, "guest_off_its_site_Å": 0.02, "largest_move_of_a_host_atom_Å": 0.32, "the_cell's_moment_μB": 0, "highest_filled_orbital": {"eV": -0.19, "percent_on_the_guest": 1}, "lowest_empty_orbital": {"eV": 1.43, "percent_on_the_guest": 5}}}}}, "structure": {"host": {"relaxed_in": "r²SCAN", "relaxed_by": "our DFT code", "origin_choice": 2, "cell": {"a": 5.444}, "sites": [["Si", "8a", 0.125, 0.125, 0.125]], "starting_structure": "a measured one from the Crystallography Open Database"}, "defect_in_r²SCAN": {"supercell_vectors_Å": [[8.167, -8.167, 0.0], [8.167, 0.0, 8.167], [0.0, -8.167, 8.167]], "the_16_nearest_atoms_from_the_guest_by_charge_Å": {"0": [["Si", 1.18, -1.18, 1.16], ["Si", -1.18, 1.19, 1.15], ["Si", -1.17, -1.17, -1.2], ["Si", 1.17, 1.18, -1.2], ["Si", 0.0, -2.67, 2.66], ["Si", -2.68, 0.01, 2.66], ["Si", 2.68, 0.0, 2.66], ["Si", -2.67, -2.67, -0.02], ["Si", 0.0, 2.68, 2.66], ["Si", 2.67, -2.67, -0.02], ["Si", 2.67, 2.68, -0.01], ["Si", -2.67, 2.68, -0.02], ["Si", 0.01, -2.66, -2.69], ["Si", 2.67, 0.0, -2.69], ["Si", -2.67, 0.01, -2.69], ["Si", -0.01, 2.67, -2.69]]}}}, "notes": {"on all the methods": ["Charges from +2 to −2 were calculated, in a supercell of 54 atoms whose images lie 11.5 Å apart. There, at one mean-value k-point, away from Γ, VASP relaxed 27 defect structures with PBEsol, and then, with r²SCAN, the best at each charge that the defect held. A relaxation stops, often at its first step in the second functional, once it is predicted to gain under 4 meV more in the first or 8 meV in the second (16 after its first step), and that gain is counted. One that runs out of steps may have up to 50 meV left. The size correction (after Kumagai and Oba) uses a static permittivity of 11.7. Of the structures in PBEsol, 8 began from random distortions, at charges of 0 and −1. Where PBEsol left other forms near the best there, the lowest few were relaxed in r²SCAN too. That stage found no clearly lower state that is counted.", "At a charge of 0, it has 4 Si at 2.04 Å, where Si had 4 Si at 2.36 Å.", "Only the nearest neighbours are listed, so longer bonds may be left out.", "Every value leaves out spin–orbit coupling, which in r²SCAN narrows the host's gap by 0.02 eV (2%).", "The host was relaxed with its symmetry kept. On a coarser k-mesh that both codes took, VASP's gap with the supercell's PAW files differs from our DFT code's in HSE06 by +0.010 eV (+0.9%), and in DD-RSH-CAM by +0.034 eV (+3.1%).", "DD-RSH-CAM's share of exact exchange comes from the electronic permittivity in r²SCAN, and wasn't made self-consistent. Fitted to the screening in the random-phase approximation on r²SCAN's bands, its inverse range is 1.23 Å⁻¹.", "The search can still miss a lower structure. In 91 settled defects of a random sample, twelve further random starting structures at each charge that they held lowered the least energy at some Fermi level by over 0.1 eV in 11, in r²SCAN's first supercell. The median of those falls was 0.4 eV (17% of the gap), and the largest 1.9 eV. Counting unstable charges too, 27 of 424 states fell by over 0.1 eV. This record's values include no such further random structures.", "To scale any error here, 0.1 eV is 8.8% of this crystal's gap in HSE06. The tests and other runs of ours that the methods' notes cite mostly used earlier builds of the programs."], "on r²SCAN": ["Aligned by the mean electrostatic potential, HSE06's valence-band top lies 0.26 eV below r²SCAN's, and its conduction-band bottom 0.09 eV above r²SCAN's, whose gap is 0.79 eV with the supercell's settings. Unless it is said below, a deep level stays put while those edges move, so its depth changes by that edge's shift.", "With r²SCAN, VASP also relaxed the states that are stable or nearly so in a larger supercell, of 128 atoms whose images lie 15.4 Å apart, and corrected them likewise. That changed their energies by −0.22 eV at 0. In that cell they and the perfect crystal were last relaxed with four k-points in place of one, which by itself changed their energies by up to 0.01 eV. The results include those changes, while the structures are the first cell's. Any other charge takes the change of the nearest one that was repeated. Counting from the valence-band top, the first cell alone gave no level in the gap. A still larger cell might move the formation energy by up to as much again, either way.", "The defect is neutral at every Fermi level, with no level in the gap. No negative state was found to be stable in the gap (though the crossing (0/−1) lies only 0.37 eV inside the conduction band).", "With the Fermi level at the valence-band top, the formation energy is 5.52 eV at a charge of +2 and 5.59 eV at −2. By these runs those charges are never stable, and in a larger cell the defect may not keep them.", "At a charge of −1, where it isn't stable, the last carriers may be the band's own, which only so small a cell holds near the defect.", "The chemical potentials rest on energies at 0 K in r²SCAN, by our DFT code, of the elements, the host and any competing phases, each relaxed within its symmetry and searched for lower magnetic states in small cells. Those phases were picked from lists of known and predicted crystals by earlier calculations and learned potentials' estimates, so one may have been missed. Unmeasured cells that seem to be only the host with a little of the guest weren't counted."], "on HSE06": ["Our DFT code then relaxed the perfect cell and four of the defect's structures in HSE06, on the same lattice. The perfect cell's atoms hardly moved. The valence-band top is the perfect cell's highest level, moved by HSE06's step from its k-point to the true top, and the gap of 1.1 eV is HSE06's by our DFT code.", "At each structure's end our DFT code searched for a lower electronic state, with the net spin free. The atoms were held in that search, so it can miss a state that is lower only once they have moved. For the states that count it found none more than 0.03 eV lower.", "With r²SCAN, VASP also relaxed the states that are stable or nearly so in a larger supercell, of 128 atoms whose images lie 15.4 Å apart, and corrected them likewise. That changed their energies by −0.22 eV at 0. In that cell they and the perfect crystal were last relaxed with four k-points in place of one, which by itself changed their energies by up to 0.01 eV. HSE06 wasn't run in that cell, and its energies at those charges are given the same changes. Any other charge takes the change of the nearest one that was repeated.", "The defect is neutral at every Fermi level, with no level found in the gap. No positive state was found to be stable in the gap. No negative state was found to be stable in the gap (though the crossing (0/−1) lies only 0.31 eV inside the conduction band).", "Counting from the valence-band top, the study from r²SCAN's energies, in the same gap, has no level in the gap.", "The defect's own relaxation in HSE06 gained 0.02 eV at +2, 0.00 eV at 0, 0.00 eV at −1 and 0.00 eV at −2."], "on DD-RSH-CAM": ["Our DFT code then relaxed the perfect cell and four of the defect's structures in DD-RSH-CAM, on the same lattice. The perfect cell's atoms hardly moved. The valence-band top is the perfect cell's highest level, moved by DD-RSH-CAM's step from its k-point to the true top, and the gap of 1.1 eV is DD-RSH-CAM's by our DFT code. DD-RSH-CAM's share of exact exchange falls from 100% at short range to 8% at long range, which is the inverse of the crystal's electronic permittivity, and is half way between at 0.4 Å.", "At each structure's end our DFT code searched for a lower electronic state, with the net spin free. The atoms were held in that search, so it can miss a state that is lower only once they have moved. For the states that count it found none more than 0.03 eV lower.", "With r²SCAN, VASP also relaxed the states that are stable or nearly so in a larger supercell, of 128 atoms whose images lie 15.4 Å apart, and corrected them likewise. That changed their energies by −0.22 eV at 0. In that cell they and the perfect crystal were last relaxed with four k-points in place of one, which by itself changed their energies by up to 0.01 eV. DD-RSH-CAM wasn't run in that cell, and its energies at those charges are given the same changes. Any other charge takes the change of the nearest one that was repeated.", "The defect is neutral at every Fermi level, with no level found in the gap. No positive state was found to be stable in the gap. No negative state was found to be stable in the gap (though the crossing (0/−1) lies only 0.26 eV inside the conduction band).", "Counting from the valence-band top, the study from r²SCAN's energies, in HSE06's gap of 1.1 eV, has no level in the gap.", "The defect's own relaxation in DD-RSH-CAM gained 0.02 eV at +2, 0.00 eV at 0, 0.00 eV at −1 and 0.00 eV at −2."]}, "run_times": ["HSE06 single point, with a search for lower states, in our DFT code (54 atoms): 68 s on 8 vCPUs (AMD EPYC).", "HSE06 relaxation, with a search for lower states, in our DFT code (54 atoms): 32 s on 8 vCPUs (AMD EPYC).", "HSE06 band edges of the host in our DFT code (2 atoms): 5 s on 16 vCPUs (AMD EPYC).", "HSE06 relaxation, with a search for lower states, in our DFT code, 4 runs (54 atoms): 13 to 21 s each on one H200.", "DD-RSH-CAM single point, with a search for lower states, in our DFT code (54 atoms): 88 s on 8 vCPUs (AMD EPYC).", "DD-RSH-CAM relaxation, with a search for lower states, in our DFT code (54 atoms): 38 s on 8 vCPUs (AMD EPYC).", "DD-RSH-CAM band edges of the host in our DFT code (2 atoms): 6 s on 16 vCPUs (AMD EPYC).", "DD-RSH-CAM relaxation, with a search for lower states, in our DFT code, 4 runs (54 atoms): 14 to 29 s each on one H200.", "HSE06 single point of a reference in our DFT code, 2 runs (2 to 4 atoms): 7 to 16 s each on 8 vCPUs (AMD EPYC).", "r²SCAN single point, with a search for lower states, in our DFT code, 2 runs (54 atoms): 18 to 24 s each on 8 vCPUs (AMD EPYC).", "r²SCAN single point of a reference in our DFT code, 2 runs (2 to 4 atoms): 2 to 4 s each on 8 vCPUs (AMD EPYC)."]}